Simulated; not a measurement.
{"material": "amorphous Hf₀.₆Nb₀.₄O₂.₂ on 4H-SiC", "family": "amorphous insulators on GaN and silicon carbide", "design": {"channel": "4H-SiC", "host": "Hf", "guest": "Nb", "share": 0.4, "nitrogen": 0}, "what": "one cell of amorphous Hf₀.₆Nb₀.₄O₂.₂", "formula": "Hf18Nb12O66", "method": "Quenched from the melt with the learned potential PET-MAD, which also gave the vibrations, and relaxed with its cell in r²SCAN (our DFT code). The gap with vibrations is from one snapshot, so its difference from the gap at rest is noisy. A gap is at Γ. It passes over one filled level for every 20 anions, and up to as many empty ones that are spread over fewer than ten atoms. The optical permittivity is from r²SCAN in VASP.", "check_against_measurements": {"summary": "Barriers for holes were compared with 18 photoemission values from three groups, mostly of simple oxides on GaN. A change of insulator within one group's values was 0.63 eV off, against 1.03 eV for predicting no change, but among the metal oxides alone it was hardly better than predicting no change. Barriers for electrons failed the same check (1.6 eV off, no better than no change), and oxynitrides, the interface's own dipole and the other properties are unchecked.", "properties": {"barrier for holes": {"bar": "missed, with an error in a change of 0.63 eV, where 0.5 was allowed and predicting no change gives 1.03", "least_change_taken_as_resolved": "0.65 eV"}}, "failed": {"barrier for electrons": "an error in a change of 1.63 eV, against a bar of 0.50 and 1.60 for predicting no change"}}, "known_limit": "Against 12 measured cases on GaN and SiC, ten of this method's conduction edges were within about 0.8 eV, as often high as low. MgO's was about 3 eV too low, and that of an oxide of Al and Ti 1.5 eV too high. So a change in the barrier for electrons between insulators was no better than predicting none.", "caveats": ["By our own rule, a cell is partly crystallised if its cations' strongest Bragg peak is over half a perfect crystal's. Glassy ones have 0.15 to 0.4 of it, and some lie between.", "The hybrid's gaps of these glasses can miss those of real films by about 2 eV either way. Silica's is 9.9 eV against a measured 8.9 (Afanas'ev and Stesmans, 2000), and MgO's barriers on GaN are 2.3 eV for holes and 0.1 for electrons, against a measured 1.2 and 2.8 (Supardan and colleagues, 2019)."], "quench_ps": 13.8, "partly_crystallised": false, "density_g_cm3": 6.32, "optical_permittivity_zz": 3.964, "gap_ev": {"r2scan": 3.597, "hse06": 4.674, "dielectric_dependent_pbe0": 5.465, "dielectric_dependent_pbe0_with_vibrations": 5.525}, "cations": {"Hf": {"anions_around": 6.111, "median_bond_angstrom": 2.099}, "Nb": {"anions_around": 5.417, "median_bond_angstrom": 1.941}}, "largest_force_left_ev_angstrom": 0.099, "structure_from_learned_potential": {"lattice_angstrom": [[11.39, 0.0, 0.0], [0.0, 11.39, 0.0], [0.0, 0.0, 11.39]], "sites_fractional": [["Nb", 0.2296, 0.9883, 0.0195], ["Hf", 0.4396, 0.2742, 0.8694], ["O", 0.184, 0.1146, 0.6493], ["Hf", 0.5849, 0.151, 0.1447], ["O", 0.8595, 0.2345, 0.3217], ["O", 0.81, 0.4876, 0.7362], ["O", 0.1044, 0.3131, 0.9227], ["Hf", 0.5673, 0.5674, 0.8289], ["O", 0.223, 0.001, 0.1835], ["O", 0.8752, 0.906, 0.2093], ["O", 0.8662, 0.7615, 0.6387], ["O", 0.5003, 0.5531, 0.3517], ["Hf", 0.2371, 0.9469, 0.6592], ["O", 0.3234, 0.791, 0.7313], ["O", 0.4298, 0.091, 0.2487], ["O", 0.4571, 0.6565, 0.9308], ["O", 0.2826, 0.1425, 0.4261], ["O", 0.1726, 0.7447, 0.9456], ["O", 0.9398, 0.0268, 0.5768], ["O", 0.1413, 0.6847, 0.5741], ["Hf", 0.6816, 0.2231, 0.4158], ["O", 0.4337, 0.8825, 0.3712], ["Nb", 0.3225, 0.7432, 0.8902], ["O", 0.4922, 0.1559, 0.7557], ["Nb", 0.7454, 0.9132, 0.3043], ["O", 0.6823, 0.0465, 0.0477], ["Nb", 0.4014, 0.2312, 0.3355], ["O", 0.796, 0.8764, 0.4543], ["O", 0.1878, 0.9043, 0.4955], ["O", 0.3156, 0.392, 0.951], ["Hf", 0.5094, 0.7265, 0.3695], ["Nb", 0.862, 0.5422, 0.8852], ["Nb", 0.0203, 0.1983, 0.3314], ["Nb", 0.8492, 0.1331, 0.6642], ["O", 0.0192, 0.7079, 0.1637], ["O", 0.9328, 0.6866, 0.9047], ["O", 0.0685, 0.8598, 0.7051], ["Nb", 0.0461, 0.555, 0.204], ["O", 0.0626, 0.2682, 0.1892], ["O", 0.5456, 0.399, 0.8288], ["O", 0.615, 0.7055, 0.5005], ["Hf", 0.5425, 0.0681, 0.6221], ["Hf", 0.813, 0.0693, 0.9372], ["Nb", 0.8705, 0.313, 0.1232], ["O", 0.5202, 0.1625, 0.473], ["O", 0.3392, 0.6822, 0.4638], ["O", 0.9681, 0.509, 0.528], ["Hf", 0.1288, 0.1691, 0.8169], ["O", 0.0462, 0.037, 0.3241], ["O", 0.1418, 0.4858, 0.0957], ["O", 0.4823, 0.208, 0.0226], ["O", 0.7153, 0.2844, 0.1245], ["O", 0.0181, 0.7889, 0.3889], ["Nb", 0.9491, 0.4273, 0.6525], ["Nb", 0.7038, 0.7817, 0.6182], ["O", 0.6409, 0.9223, 0.657], ["O", 0.7174, 0.1168, 0.5532], ["O", 0.2854, 0.2766, 0.7611], ["O", 0.1746, 0.9893, 0.847], ["O", 0.4717, 0.5555, 0.6459], ["O", 0.238, 0.1513, 0.987], ["Hf", 0.0521, 0.8812, 0.22], ["O", 0.5599, 0.2767, 0.2873], ["Hf", 0.978, 0.8589, 0.5491], ["Hf", 0.2122, 0.3215, 0.0721], ["O", 0.3768, 0.3477, 0.4771], ["O", 0.0715, 0.9228, 0.0411], ["O", 0.6545, 0.3762, 0.4926], ["O", 0.0243, 0.5043, 0.7924], ["O", 0.3574, 0.8918, 0.9787], ["O", 0.89, 0.4183, 0.9948], ["O", 0.7361, 0.1153, 0.786], ["O", 0.9085, 0.1741, 0.0461], ["O", 0.6809, 0.0667, 0.2978], ["O", 0.2154, 0.816, 0.2869], ["Hf", 0.2277, 0.2758, 0.5715], ["Hf", 0.2961, 0.9749, 0.3521], ["Hf", 0.51, 0.4645, 0.4959], ["O", 0.7079, 0.5694, 0.933], ["O", 0.6505, 0.6932, 0.7392], ["O", 0.8688, 0.282, 0.6042], ["O", 0.6376, 0.7968, 0.2664], ["O", 0.395, 0.9815, 0.6034], ["O", 0.9578, 0.1322, 0.8039], ["O", 0.2736, 0.5883, 0.8105], ["Hf", 0.1894, 0.4294, 0.8108], ["Hf", 0.0231, 0.8344, 0.8757], ["O", 0.093, 0.277, 0.4529], ["Hf", 0.301, 0.6192, 0.6366], ["O", 0.9156, 0.4596, 0.2217], ["Nb", 0.1752, 0.7101, 0.4166], ["O", 0.1419, 0.5663, 0.3401], ["O", 0.3083, 0.3056, 0.2224], ["O", 0.0847, 0.3134, 0.6899], ["O", 0.2364, 0.4578, 0.6271], ["O", 0.8766, 0.9189, 0.8978]]}, "structure_after_r2scan": {"lattice_angstrom": [[11.757, 0.029, 0.109], [0.029, 11.165, -0.162], [0.109, -0.162, 10.779]], "sites_fractional": [["Nb", 0.232, 0.9838, 0.0309], ["Hf", 0.421, 0.2677, 0.8745], ["O", 0.1909, 0.113, 0.6436], ["Hf", 0.5819, 0.15, 0.1497], ["O", 0.8429, 0.2755, 0.3267], ["O", 0.8198, 0.4287, 0.7221], ["O", 0.0937, 0.3092, 0.9321], ["Hf", 0.5573, 0.56, 0.8123], ["O", 0.2286, 0.0079, 0.2084], ["O", 0.8913, 0.9384, 0.2366], ["O", 0.8466, 0.728, 0.5898], ["O", 0.5107, 0.5653, 0.2938], ["Hf", 0.304, 0.9789, 0.6633], ["O", 0.3404, 0.8033, 0.7369], ["O", 0.4438, 0.0867, 0.2597], ["O", 0.4601, 0.6567, 0.9313], ["O", 0.3019, 0.1451, 0.4429], ["O", 0.1937, 0.7958, 0.9869], ["O", 0.914, 0.9726, 0.5958], ["O", 0.1337, 0.6908, 0.5792], ["Hf", 0.6733, 0.2561, 0.4199], ["O", 0.4522, 0.839, 0.3092], ["Nb", 0.3354, 0.7567, 0.9048], ["O", 0.4386, 0.1115, 0.7456], ["Nb", 0.738, 0.9327, 0.2479], ["O", 0.6964, 0.0277, 0.0767], ["Nb", 0.4004, 0.2415, 0.3448], ["O", 0.7031, 0.8438, 0.3948], ["O", 0.2414, 0.8971, 0.5126], ["O", 0.309, 0.3865, 0.9698], ["Hf", 0.5745, 0.7278, 0.3004], ["Nb", 0.8557, 0.5118, 0.8803], ["Nb", 0.0051, 0.2374, 0.3716], ["Nb", 0.856, 0.1116, 0.6615], ["O", 0.0215, 0.7535, 0.1565], ["O", 0.9415, 0.6332, 0.9792], ["O", 0.0343, 0.811, 0.7754], ["Nb", 0.0198, 0.5827, 0.1548], ["O", 0.0431, 0.2967, 0.211], ["O", 0.5278, 0.3854, 0.8182], ["O", 0.5853, 0.6773, 0.4828], ["Hf", 0.5598, 0.0729, 0.6179], ["Hf", 0.8221, 0.0577, 0.9513], ["Nb", 0.8595, 0.3103, 0.1401], ["O", 0.5249, 0.1915, 0.4902], ["O", 0.3193, 0.6331, 0.4581], ["O", 0.9636, 0.4936, 0.5048], ["Hf", 0.1286, 0.1612, 0.8208], ["O", 0.0402, 0.08, 0.3555], ["O", 0.1273, 0.4995, 0.0584], ["O", 0.4867, 0.1834, 0.0112], ["O", 0.71, 0.2788, 0.1197], ["O", 0.0386, 0.8149, 0.4118], ["Nb", 0.9615, 0.4084, 0.636], ["Nb", 0.691, 0.769, 0.5826], ["O", 0.6518, 0.9189, 0.6408], ["O", 0.7213, 0.1489, 0.5636], ["O", 0.276, 0.2792, 0.772], ["O", 0.2129, 0.9971, 0.8398], ["O", 0.4521, 0.5669, 0.6549], ["O", 0.2259, 0.1549, 0.0044], ["Hf", 0.0644, 0.9174, 0.2546], ["O", 0.5517, 0.289, 0.2819], ["Hf", 0.9929, 0.8067, 0.5998], ["Hf", 0.192, 0.3222, 0.0906], ["O", 0.3761, 0.37, 0.4744], ["O", 0.0685, 0.9591, 0.0593], ["O", 0.6339, 0.4165, 0.4861], ["O", 0.0133, 0.5111, 0.7814], ["O", 0.3757, 0.9034, 0.9943], ["O", 0.872, 0.3824, 0.9738], ["O", 0.7432, 0.0982, 0.7934], ["O", 0.9086, 0.1653, 0.0698], ["O", 0.6779, 0.0851, 0.3076], ["O", 0.2251, 0.814, 0.2873], ["Hf", 0.2402, 0.2823, 0.5791], ["Hf", 0.3402, 0.9587, 0.3628], ["Hf", 0.4961, 0.5131, 0.4669], ["O", 0.7069, 0.5575, 0.907], ["O", 0.6455, 0.6825, 0.7159], ["O", 0.9236, 0.2391, 0.5605], ["O", 0.669, 0.8023, 0.1643], ["O", 0.4406, 0.9746, 0.5376], ["O", 0.9588, 0.119, 0.8065], ["O", 0.2497, 0.612, 0.8374], ["Hf", 0.1757, 0.439, 0.8337], ["Hf", 0.01, 0.803, 0.9556], ["O", 0.1199, 0.3127, 0.4549], ["Hf", 0.288, 0.629, 0.6481], ["O", 0.8961, 0.4883, 0.1913], ["Nb", 0.1801, 0.702, 0.4022], ["O", 0.1108, 0.5834, 0.3036], ["O", 0.3013, 0.3007, 0.229], ["O", 0.0897, 0.3086, 0.698], ["O", 0.2303, 0.4644, 0.6492], ["O", 0.8695, 0.8953, 0.9449]]}, "run_times": ["r²SCAN and HSE06 on the channel's crystal in our DFT code (8 atoms): 8 s on 16 vCPUs (Intel Xeon).", "melt, quench and vibrations of the glass with PET-MAD, 6 runs (96 atoms): 1,964 to 2,461 s each on 4 vCPUs (AMD EPYC).", "r²SCAN relaxation of the glass in our DFT code, 6 runs (96 atoms): 124 to 821 s each on 16 vCPUs (AMD EPYC).", "levels of the glass in our DFT code, once with HSE06 and twice with dielectric-dependent PBE0, 6 runs (96 atoms): 454 to 756 s each on 16 vCPUs (AMD EPYC, Intel Xeon).", "melt and quench of the insulator on the channel with PET-MAD, 10 runs (276 atoms): 1,197 to 3,746 s each on 16 vCPUs (AMD EPYC, Intel Xeon).", "r²SCAN relaxation of the stack in our DFT code, 10 runs (372 atoms): 274 to 1,148 s each on 16 vCPUs (AMD EPYC, Intel Xeon)."]}